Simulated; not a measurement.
{"formula": "LaF3", "space_group": "P6_3/mmc", "property": "Seebeck coefficient against doping and temperature", "of": {"carriers": "holes"}, "method": {"name": "Boltzmann equation at a constant relaxation time, on HSE06's bands with spin–orbit coupling, as our own script fitted them to its levels and r²SCAN's", "program": "The DFT code and BoltzTraP2 26.3.1", "known_error": "In our only tests with gaps over 1 eV in r²SCAN, on three oxides and TiCoSb, whose gaps reach 2.2 eV, it fell short of all 14 measured coefficients, typically by a third."}, "notes": ["BoltzTraP2 interpolated the bands from 110 k-points that symmetry leaves distinct, and misses further points near the edges by about 1 meV.", "Each mass is that of one parabolic band with as many holes and the same conductivity or Seebeck coefficient.", "The values without an axis are for grains of all orientations side by side.", "While one sign of carrier conducts, the coefficient depends on how the relaxation time changes with energy, and not on its length. The second set of values has scattering in proportion to the density of states, which in doped crystals missed measurements by more, nearly always falling short, and sometimes had the wrong sign.", "Doping only moves the Fermi level in the static crystal's bands, which is crude at 10²¹ per cm³. Phonon drag and polarons are left out, and whether the crystal can be so doped or so heated isn't calculated.", "The remaining notes are on the crystal's structure and ground state.", "A real form can lie above another if it is made at high pressure or temperature. DFT can also misrank two forms, as r²SCAN puts rutile above anatase, and hcp Co above bcc.", "The gap of a halide in r²SCAN is typically 25 to 35% too narrow, by our tests."], "caution": "Some of these results are doubtful; see the notes after them.", "values": {"net_doping_per_cm3": [1e+18, 1e+19, 1e+20, 1e+21], "seebeck_coefficient_microvolt_per_K": {"300 K": [610, 412, 222, 78], "600 K": [707, 508, 313, 138], "900 K": [764, 566, 369, 184]}, "seebeck_coefficient_with_scattering_by_density_of_states_microvolt_per_K": {"300 K": [551, 355, 170, 41], "600 K": [644, 446, 252, 81], "900 K": [698, 499, 303, 118]}, "seebeck_coefficient_by_axis_microvolt_per_K": {"a": {"300 K": [604, 407, 216, 70], "600 K": [695, 497, 301, 124], "900 K": [760, 562, 365, 185]}, "c": {"300 K": [610, 413, 223, 79], "600 K": [709, 511, 315, 141], "900 K": [765, 567, 370, 184]}}, "conductivity_over_relaxation_time_1e18_per_ohm_m_s": {"300 K": [0.021, 0.21, 2.1, 19], "600 K": [0.019, 0.19, 1.9, 18], "900 K": [0.016, 0.16, 1.6, 15]}, "conductivity_over_relaxation_time_by_axis_1e18_per_ohm_m_s": {"a": {"300 K": [0.005, 0.05, 0.48, 4.1], "600 K": [0.0043, 0.043, 0.42, 3.6], "900 K": [0.0035, 0.034, 0.34, 3.0]}, "c": {"300 K": [0.053, 0.53, 5.3, 49], "600 K": [0.05, 0.5, 4.9, 46], "900 K": [0.042, 0.42, 4.2, 38]}}, "fermi_level_below_the_valence_band_top_eV": {"300 K": [-0.12, -0.06, 0.01, 0.13], "600 K": [-0.29, -0.17, -0.05, 0.11], "900 K": [-0.5, -0.32, -0.14, 0.07]}, "conductivity_mass_in_electron_masses": {"300 K": [1.3, 1.3, 1.4, 1.5], "600 K": [1.5, 1.5, 1.5, 1.6], "900 K": [1.7, 1.7, 1.7, 1.9]}, "seebeck_mass_in_electron_masses": {"300 K": [2.5, 2.5, 2.5, 2.7], "600 K": [2.6, 2.6, 2.6, 2.7], "900 K": [2.7, 2.7, 2.7, 2.8]}, "highest_power_factor_over_relaxation_time_1e10_W_per_m_K2_s": {"300 K": 13, "600 K": 34, "900 K": 50}, "doping_at_that_power_factor_per_cm3": {"300 K": 4e+20, "600 K": 9e+20, "900 K": 1e+21}, "seebeck_coefficient_at_that_power_factor_microvolt_per_K": {"300 K": 127, "600 K": 143, "900 K": 184}, "gap_of_these_bands_eV": 9.35}, "structure": {"cell": {"a": 4.159, "c": 7.341}, "sites": [["La", "2c", "1/3", "2/3", 0.25], ["F", "2b", 0, 0, 0.25], ["F", "4f", "1/3", "2/3", 0.58]], "relaxed_in": "r²SCAN", "starting_structure": "a calculated one from the Materials Project"}, "ground_state": {"method": "r²SCAN", "program": "dft", "energy_above_hull_meV_per_atom": 19, "magnetic_order": "none"}, "notes_on_the_results": {"notes": ["The bands are r²SCAN's, corrected by a fit to HSE06's own levels at 59 k-points. Near the edges the fit misses a point that is left out of it by about 10 meV, on average.", "The bands have a gap of 9.35 eV, against a gap of 6.67 eV in r²SCAN with spin–orbit coupling. HSE06 places f bands only roughly, so these results would be unreliable if the narrow f bands of La lay near a band edge, which this calculation doesn't tell.", "Within 0.3 eV of their top, the valence bands have maxima at Γ (one valley). Near the conduction band's bottom the fit misses one of HSE06's own levels by 42 meV.", "The highest power factor is sought among the dopings of 10¹⁷ to 10²¹ per cm³ that give the coefficient the carriers' own sign, and leave the Fermi level within 0.5 eV of the gap. At 900 K it is still rising at one of those limits.", "The remaining notes are on the crystal's structure and ground state.", "The crystal lies 19 meV per atom above another structure of this formula, a measured one (COD 9017319) in space group P-3c1."]}, "run_times": {"this_property": ["r²SCAN+SOC single point with band energies, 2 runs (8 atoms, 108 k-points): 7 s (bands at 36 k-points) and 11 s (bands at 94 k-points) on 16 vCPUs (AMD EPYC).", "r²SCAN+SOC single point with band energies, 4 runs (8 atoms, 108 k-points): from 7 s (bands at 4 k-points) to 13 s (bands at 10 k-points) on 4 vCPUs (AMD EPYC), summing to 42 s.", "Gaussian-process model of a hybrid's correction to the bands, 4 runs: 2 s each on 4 vCPUs (AMD EPYC), summing to 8 s.", "HSE06+SOC single point with band energies, 3 runs (8 atoms, 75 k-points, light settings): from 51 s (bands at 15 k-points) to 72 s (bands at 19 k-points) on 16 vCPUs (AMD EPYC), summing to 3.1 min.", "BoltzTraP2, band interpolation and Boltzmann transport (8 atoms, 16 bands, 110 irreducible k-points): 9 s on 4 vCPUs (AMD EPYC).", "BoltzTraP2, band interpolation and search for valleys (8 atoms, 16 bands, 110 irreducible k-points): 3 s on 4 vCPUs (AMD EPYC).", "Together these used 59 vCPU-minutes."]}}